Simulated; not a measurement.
{"material": "amorphous SiO₂/largely crystalline HfO₂ with an oxide layer of 50% Hg and 50% Sn", "family": "dipole layers between amorphous silica and largely crystalline hafnia", "design": {"dopant": "Hg", "codopant": "Sn", "share": 50}, "added_cations_1e14_per_cm2": {"Hg": 3.63, "Sn": 3.63}, "method": "Learned potentials made this structure. NEP89 quenched the two films, and PET-MAD relaxed them, and then, with every mass set to 25 u, melted the middle of the stack at 5000 K, held it at 3200 K for 4.5 ps, cooled it to 1400 K in 9 ps and then to 100 K, and relaxed it. r²SCAN at 500 eV (PAW, Γ point, dipole correction) then relaxed it for up to 12 steps, towards 0.12 eV/Å. Atoms tagged 0 stayed where the potentials put them, and those tagged 2 moved as one body. The undoped stacks' and crystalline oxides' values were calculated beforehand in the DFT code, with the same PAW files. A threshold shift is the vacuum step of a blank, which is the same stack with a layer of HfO₂, less this stack's.", "check_against_measurements": "This method missed its check: for six elements, differences between mean shifts were 0.32 V off, where 0.25 was allowed and predicting no change gives 0.44. That supports a large change's direction, and not its size. The other quantities are unchecked. No measured shift was compared for Hg. No measured shift was compared for Sn.", "limits": "There is no silicon channel, gate metal or fixed charge, and the layer was put at the interface by hand. The potentials have no explicit long-range electrostatics. PET-MAD's energies favour large dipoles more than r²SCAN's do, so it probably exaggerates differences between layers. The slab's free faces can set its gap. The melt's height is fixed by an assumed volume for each oxide, which the added thickness mostly repeats.", "note": "This is one small glass. Its step scatters from glass to glass by 0.6 to 1.2 V, depending on the layer, so only the mean of many is a prediction. A state's shares are as the DFT code divides it among the atoms, and another division would give other shares.", "zero_of_the_shifts": "The blank only adds HfO₂ to HfO₂, which should shift nothing, yet its vacuum step lies 0.26 ± 0.05 V from that of the stack with no layer, for an unknown cause. So the zero of these shifts is unsure by about that much, and those from the blank were mostly more negative than the measured ones.", "threshold_shift_of_all_cells_V": {"mean": -0.387, "standard_error": 0.074, "cells": 104, "mean_from_the_stack_with_no_layer": -0.126}, "r2SCAN": {"vacuum_step_hafnia_less_silica_eV": -0.51, "slab_gap_eV": 1.887, "highest_filled_state_shares": {"Si": 0.0, "O": 0.94, "Hf": 0.05, "Hg": 0.0, "Sn": 0.0}, "lowest_empty_state_shares": {"Si": 0.02, "O": 0.53, "Hf": 0.04, "Hg": 0.32, "Sn": 0.09}, "threshold_shift_V": -0.886, "largest_force_left_eV_per_angstrom": 0.116, "dopants": {"Hg": {"effective_coordination_number": 2.66, "oxygen_bond_angstrom": 2.104, "share_of_its_oxygens_on_Si": 0.5, "share_of_its_oxygens_on_Hf": 0.6}, "Sn": {"effective_coordination_number": 5.06, "oxygen_bond_angstrom": 2.042, "share_of_its_oxygens_on_Si": 0.29, "share_of_its_oxygens_on_Hf": 0.71}}, "Si_O_Si_bridges": 41, "oxygens_on_one_Si": 14, "O_O_bonds": 0}, "structure_from_the_learned_potentials": {"cell_angstrom": [10.5, 10.5, 29.0], "elements": "Si O O Si O O O O O O O O O O Si O O O O Si O Si O Si O O O Si O O Si O Si Si O O O O O Si O O Si Si Si Si Si O O O O O O Si Si O O O Si Si Si Si O O O O O O Si Si O O O O Hf O O Hf Hf O O Hf O O O O O Hf Hf O O Hf Hf O O Hf O O O O O Hf O O O Hf Hf Hf O O Hf O O O Hf O O O O O O O O Hf O Hf Hf Hf Hf O O O O O O O O Hf Hf Hf Hf O O O O O O O Hg Hg Sn Hg Sn O Hg O O O Sn O O O O Sn", "tags": "10011111001101001000000010101101100110010001010000011001001111001111100122122122222111111222112121112121222112121222112211221121211122121222111111111111111111111111", "positions_angstrom": [[5.735, 4.928, 9.88], [6.033, 1.217, 6.33], [3.886, 8.082, 8.646], [3.494, 5.166, 12.035], [0.938, 2.089, 11.657], [0.185, 7.656, 12.145], [9.908, 0.701, 9.91], [7.264, 5.393, 10.308], [4.447, 2.524, 8.056], [1.002, 2.716, 5.293], [3.249, 3.549, 12.128], [7.875, 9.698, 10.196], [8.086, 0.843, 8.015], [1.474, 7.833, 9.772], [3.244, 1.565, 8.586], [6.092, 9.52, 7.862], [2.096, 5.78, 11.554], [9.304, 9.105, 8.064], [6.905, 5.936, 6.058], [1.547, 9.244, 5.897], [5.449, 5.414, 8.309], [9.769, 4.477, 8.525], [0.288, 3.91, 7.425], [2.596, 6.413, 6.02], [6.564, 1.074, 11.551], [10.462, 9.365, 5.617], [6.914, 9.035, 12.501], [6.982, 0.121, 7.032], [0.688, 8.518, 17.807], [4.639, 5.539, 10.908], [2.14, 1.703, 5.908], [9.742, 0.405, 12.675], [3.494, 6.386, 14.945], [4.805, 9.402, 8.833], [7.857, 9.764, 5.964], [8.658, 3.354, 9.028], [2.799, 8.291, 12.133], [8.753, 5.523, 7.835], [1.642, 5.239, 5.422], [2.584, 2.17, 11.637], [5.622, 3.816, 6.157], [9.032, 7.354, 6.001], [8.516, 5.862, 6.271], [6.616, 10.0, 11.186], [4.952, 2.414, 6.506], [0.153, 0.686, 11.357], [9.152, 8.893, 6.429], [4.192, 6.049, 6.0], [2.104, 0.169, 5.356], [2.278, 7.878, 5.315], [9.487, 4.816, 5.41], [2.913, 1.959, 10.074], [1.194, 9.96, 11.241], [5.515, 5.344, 6.673], [2.284, 7.912, 8.397], [5.286, 9.541, 10.387], [2.138, 6.531, 7.575], [2.01, 1.713, 7.544], [8.844, 10.34, 9.049], [9.875, 8.458, 16.89], [1.404, 8.326, 11.306], [8.462, 4.263, 10.375], [3.814, 0.082, 8.424], [1.738, 9.137, 7.5], [9.942, 5.007, 10.11], [9.295, 4.059, 16.909], [4.002, 5.616, 13.54], [5.838, 3.332, 10.372], [6.633, 2.675, 11.657], [0.465, 4.179, 5.835], [3.65, 2.209, 5.558], [3.917, 8.0, 14.586], [7.22, 10.057, 23.641], [1.972, 3.046, 23.658], [1.685, 8.301, 19.479], [1.972, 10.05, 23.646], [4.416, 6.543, 23.707], [7.482, 8.355, 19.51], [5.844, 3.046, 22.167], [9.66, 3.05, 23.704], [7.22, 3.053, 23.634], [0.599, 10.051, 22.174], [9.661, 6.553, 23.698], [3.887, 4.427, 18.814], [0.832, 6.523, 20.094], [0.847, 10.098, 20.109], [8.522, 1.387, 15.11], [7.56, 4.918, 19.592], [2.044, 5.003, 19.476], [1.972, 6.553, 23.657], [4.416, 3.04, 23.702], [0.602, 3.052, 22.183], [4.9, 6.324, 18.208], [8.496, 9.994, 19.985], [9.985, 4.8, 21.889], [5.936, 8.534, 14.444], [2.008, 8.298, 21.694], [6.466, 1.152, 17.848], [5.719, 8.241, 18.168], [1.099, 3.008, 19.963], [7.256, 8.3, 21.689], [0.079, 5.262, 15.946], [9.983, 8.302, 21.883], [7.074, 6.934, 14.248], [2.011, 4.803, 21.701], [8.514, 8.301, 23.271], [3.264, 1.293, 23.28], [2.161, 1.057, 19.633], [3.19, 9.696, 19.263], [7.258, 4.808, 21.685], [7.69, 1.252, 19.648], [4.415, 10.043, 23.705], [8.497, 6.619, 19.414], [9.661, 10.051, 23.697], [8.511, 1.301, 23.268], [7.255, 1.301, 21.683], [1.004, 2.35, 15.23], [5.984, 6.418, 20.036], [9.984, 1.304, 21.884], [4.728, 1.294, 21.883], [6.002, 10.156, 20.01], [8.471, 8.856, 17.652], [4.734, 4.797, 21.892], [3.264, 8.293, 23.28], [8.756, 3.224, 19.647], [8.059, 0.248, 16.624], [8.512, 4.8, 23.272], [4.869, 10.125, 18.245], [5.846, 10.046, 22.172], [6.171, 2.975, 19.976], [9.099, 1.261, 18.063], [9.785, 7.031, 16.178], [2.008, 1.305, 21.695], [4.732, 8.294, 21.889], [1.72, 10.394, 14.716], [7.221, 6.552, 23.651], [3.802, 10.459, 16.566], [0.602, 6.551, 22.18], [5.85, 6.547, 22.177], [3.267, 4.794, 23.285], [5.156, 3.024, 18.18], [4.156, 2.669, 16.236], [6.336, 4.759, 17.952], [4.999, 10.191, 13.661], [3.178, 1.055, 12.601], [9.79, 9.739, 15.801], [8.175, 3.27, 11.612], [3.082, 6.829, 18.933], [5.094, 1.67, 14.549], [0.604, 5.2, 12.792], [10.249, 2.95, 18.229], [8.813, 8.234, 12.406], [10.34, 0.856, 14.54], [9.775, 4.78, 14.196], [6.808, 5.015, 13.815], [6.142, 3.156, 13.142], [6.554, 9.654, 15.854], [4.484, 6.147, 16.213], [2.494, 1.383, 16.182], [1.964, 6.013, 15.239], [3.974, 1.561, 18.907], [1.116, 4.571, 17.801], [1.344, 1.546, 17.829], [3.085, 9.71, 13.445]]}, "structure_after_r2SCAN": {"cell_angstrom": [10.5, 10.5, 29.0], "elements": "Si O O Si O O O O O O O O O O Si O O O O Si O Si O Si O O O Si O O Si O Si Si O O O O O Si O O Si Si Si Si Si O O O O O O Si Si O O O Si Si Si Si O O O O O O Si Si O O O O Hf O O Hf Hf O O Hf O O O O O Hf Hf O O Hf Hf O O Hf O O O O O Hf O O O Hf Hf Hf O O Hf O O O Hf O O O O O O O O Hf O Hf Hf Hf Hf O O O O O O O O Hf Hf Hf Hf O O O O O O O Hg Hg Sn Hg Sn O Hg O O O Sn O O O O Sn", "tags": "10011111001101001000000010101101100110010001010000011001001111001111100122122122222111111222112121112121222112121222112211221121211122121222111111111111111111111111", "positions_angstrom": [[5.741, 4.946, 9.863], [6.033, 1.217, 6.33], [3.886, 8.082, 8.646], [3.42, 5.265, 11.852], [0.911, 2.165, 11.53], [0.21, 7.726, 12.168], [10.013, 0.71, 9.738], [7.268, 5.396, 10.296], [4.447, 2.524, 8.056], [1.002, 2.716, 5.293], [3.199, 3.656, 11.978], [7.918, 9.763, 10.22], [8.086, 0.843, 8.015], [1.416, 7.916, 9.737], [3.244, 1.565, 8.586], [6.092, 9.52, 7.862], [2.034, 5.856, 11.32], [9.304, 9.105, 8.064], [6.905, 5.936, 6.058], [1.547, 9.244, 5.897], [5.449, 5.414, 8.309], [9.769, 4.477, 8.525], [0.288, 3.91, 7.425], [2.596, 6.413, 6.02], [6.508, 1.087, 11.512], [10.462, 9.365, 5.617], [6.935, 9.055, 12.504], [6.982, 0.121, 7.032], [0.473, 8.46, 17.322], [4.626, 5.62, 10.806], [2.14, 1.703, 5.908], [9.585, 0.524, 12.42], [3.297, 6.425, 14.728], [4.805, 9.402, 8.833], [7.857, 9.764, 5.964], [8.654, 3.35, 9.007], [2.807, 8.374, 12.055], [8.753, 5.523, 7.835], [1.642, 5.239, 5.422], [2.552, 2.237, 11.624], [5.622, 3.816, 6.157], [9.032, 7.354, 6.001], [8.516, 5.862, 6.271], [6.624, 10.006, 11.19], [4.952, 2.414, 6.506], [0.143, 0.757, 11.224], [9.152, 8.893, 6.429], [4.192, 6.049, 6.0], [2.104, 0.169, 5.356], [2.278, 7.878, 5.315], [9.487, 4.816, 5.41], [2.965, 1.871, 10.108], [1.194, 10.036, 11.268], [5.515, 5.344, 6.673], [2.284, 7.912, 8.397], [5.322, 9.507, 10.368], [2.138, 6.531, 7.575], [2.01, 1.713, 7.544], [8.857, 10.346, 9.029], [9.653, 8.389, 16.416], [1.394, 8.387, 11.279], [8.438, 4.246, 10.363], [3.814, 0.082, 8.424], [1.738, 9.137, 7.5], [9.923, 4.998, 10.099], [9.057, 4.085, 16.582], [3.889, 5.775, 13.324], [5.813, 3.359, 10.353], [6.597, 2.68, 11.634], [0.465, 4.179, 5.835], [3.65, 2.209, 5.558], [3.659, 8.068, 14.533], [7.019, 10.015, 23.193], [1.771, 3.004, 23.21], [1.459, 8.263, 19.006], [1.771, 10.008, 23.198], [4.214, 6.501, 23.259], [7.251, 8.296, 19.073], [5.643, 3.004, 21.718], [9.458, 3.008, 23.256], [7.018, 3.011, 23.186], [0.398, 10.009, 21.726], [9.46, 6.511, 23.25], [3.691, 4.404, 18.479], [0.608, 6.487, 19.637], [0.66, 10.054, 19.654], [8.237, 1.368, 14.787], [7.388, 4.871, 19.158], [1.833, 4.97, 19.064], [1.77, 6.511, 23.208], [4.214, 2.998, 23.254], [0.4, 3.01, 21.735], [4.693, 6.285, 17.874], [8.246, 9.96, 19.494], [9.783, 4.758, 21.441], [5.714, 8.471, 14.271], [1.807, 8.256, 21.246], [6.275, 1.196, 17.417], [5.483, 8.193, 17.77], [0.884, 2.957, 19.532], [7.055, 8.258, 21.241], [-0.11, 5.188, 15.562], [9.782, 8.26, 21.435], [6.968, 6.952, 14.084], [1.81, 4.761, 21.253], [8.313, 8.259, 22.823], [3.063, 1.251, 22.831], [1.972, 1.004, 19.175], [2.943, 9.653, 18.604], [7.057, 4.766, 21.237], [7.468, 1.244, 19.229], [4.214, 10.001, 23.257], [8.298, 6.582, 18.975], [9.46, 10.009, 23.249], [8.31, 1.259, 22.82], [7.054, 1.259, 21.235], [0.724, 2.514, 14.894], [5.816, 6.392, 19.618], [9.782, 1.262, 21.436], [4.527, 1.252, 21.435], [5.752, 10.14, 19.521], [8.263, 8.762, 17.203], [4.532, 4.755, 21.444], [3.062, 8.251, 22.832], [8.565, 3.174, 19.251], [7.856, 0.187, 16.297], [8.31, 4.758, 22.823], [4.695, 10.117, 17.726], [5.644, 10.004, 21.724], [5.976, 2.941, 19.557], [8.929, 1.223, 17.646], [9.588, 6.97, 15.685], [1.807, 1.263, 21.247], [4.53, 8.252, 21.441], [1.431, 10.49, 14.525], [7.02, 6.51, 23.202], [3.68, 10.648, 15.94], [0.401, 6.509, 21.732], [5.649, 6.505, 21.729], [3.066, 4.752, 22.837], [4.943, 3.024, 17.768], [3.948, 2.818, 15.88], [6.138, 4.724, 17.547], [4.889, 10.072, 13.301], [3.047, 1.244, 12.773], [9.506, 9.667, 15.324], [8.144, 3.245, 11.582], [2.852, 6.782, 18.515], [5.157, 1.536, 14.387], [0.515, 5.205, 12.499], [10.053, 2.917, 17.836], [8.825, 8.248, 12.511], [10.103, 0.941, 14.288], [9.585, 4.745, 13.801], [6.71, 5.013, 13.773], [6.071, 3.154, 13.103], [6.199, 9.677, 15.684], [4.369, 6.119, 15.892], [2.308, 1.596, 15.754], [1.789, 5.98, 14.986], [3.784, 1.509, 18.458], [0.942, 4.483, 17.37], [1.15, 1.527, 17.39], [2.938, 9.786, 13.426]]}, "run_times": ["melt and quench of 2 cells with the learned potential PET-MAD, 64 runs (164 atoms): 2,399 to 5,592 s each on 4 vCPUs (AMD EPYC, Intel Xeon).", "r²SCAN relaxation, 123 runs (164 atoms): 128 to 1,615 s each on 16 vCPUs (AMD EPYC, Intel Xeon).", "HSE06 single point, 4 runs (164 atoms): 412 to 1,012 s each on 16 vCPUs (AMD EPYC, Intel Xeon)."]}